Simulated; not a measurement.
{"formula": "Ce2BiN", "space_group": "P4/nmm", "property": "Bader charges", "method": {"name": "r²SCAN+rVV10, with Bader's analysis of the density", "program": "our DFT code", "known_error": "In our tests on over 100 crystals, our DFT code's and VASP's mean charges of an element differed by 0.01 e in the median, and by about 0.3 e at most, in perchlorates, where our DFT code's match a calculation with all the electrons."}, "notes": ["Sites are numbered by element in the order of the structure's list, and are given only where an element's atoms differ by 0.05 e or more.", "A Bader charge is not an oxidation state: in a salt it's usually smaller, and in an alloy it also counts how the atoms share the space.", "Our own script averages the atoms' charges, and gives any maximum of the density on a bond between two like atoms of a non-metal or metalloid to those atoms.", "Electrons between the atoms, as in an electride, count as an atom's unless the density has a maximum there.", "The values leave out spin–orbit coupling.", "The remaining notes are on the crystal's structure and ground state.", "r²SCAN leaves the 4f electron of trivalent Ce at the Fermi level, which can make an insulator a metal. A partly filled 4f shell has several states in r²SCAN, and a calculation can end in one that is up to 0.1 eV per atom above the lowest.", "r²SCAN+rVV10 can give a metal moments that are too large, or that the real one lacks, and can choose the wrong order."], "caution": "The crystal's structure or ground state is in some doubt; see the notes after the results.", "values": {"mean_charges_e": {"Ce": 1.63, "Bi": -1.56, "N": -1.71}, "charges_of_unlike_sites_e": {"Ce1": 1.67, "Ce2": 1.59}, "mean_basin_volumes_Å3": {"Ce": 21.6, "Bi": 45.8, "N": 14.3}}, "structure": {"origin_choice": 2, "cell": {"a": 4.709, "c": 9.324}, "sites": [["Ce", "2a", 0.75, 0.25, 0], ["Ce", "2c", 0.25, 0.25, 0.3276], ["Bi", "2c", 0.25, 0.25, 0.6997], ["N", "2c", 0.25, 0.25, 0.0876]], "relaxed_in": "r²SCAN+rVV10", "starting_structure": "a calculated one from the Materials Project"}, "ground_state": {"method": "r²SCAN+rVV10", "program": "our DFT code", "energy_above_hull_meV_per_atom": 0, "magnetic_order": "ferromagnetic", "kind_of_order_is_decided_in_this_method": false}, "notes_on_the_results": {"notes": ["The remaining notes are on the crystal's structure and ground state.", "The magnetic order is undecided, since the lowest states are too close to rank with confidence.", "A distortion to a lower symmetry shifts atoms by up to 0.02 Å, which is averaged out in the structure that is given."]}, "run_times": {"this_property": ["Our DFT code, r²SCAN+rVV10 single point with Bader charges (16 atoms, 256 k-points, spin-polarised): 4.3 min on 16 vCPUs (AMD EPYC)."]}}